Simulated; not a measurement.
{"formula": "NaLaBr4", "space_group": "P2/c", "property": "band gap", "method": {"name": "HSE06, without phonons or spin–orbit coupling, but for the values that name the coupling", "program": "dft"}, "notes": ["HSE06's band edges were sought on its k-mesh, at points where the ground state's bands lie at or near their edges, and where its own levels pointed to a narrower gap. So a place that symmetry doesn't fix is usually taken from those bands, and is only rough.", "The change that spin–orbit coupling makes to the gap is from HSE06 made self-consistent with it.", "Coordinates of k are in the reciprocal axes of the conventional cell."], "values": {"band_gap_eV": 5.05, "gap_type": "indirect", "valence_top_at": "near k = (0.02, 0.46, 0.14)", "conduction_bottom_at": "zone-boundary point k = (0, 0, 0.5)", "least_direct_gap_eV": 5.18, "least_direct_gap_at": "zone-boundary point k = (0, 0, 0.5)", "band_gap_with_spin_orbit_eV": 4.99, "valence_top_with_spin_orbit_at": "Γ", "least_direct_gap_with_spin_orbit_eV": 5.12}, "structure": {"cell": {"a": 6.821, "b": 8.09, "c": 7.308, "beta": 88.61}, "sites": [["Na", "2e", 0, 0.1458, 0.25], ["La", "2f", 0.5, 0.6766, 0.25], ["Br", "4g", 0.2427, 0.1032, 0.5658], ["Br", "4g", 0.2584, 0.4013, 0.082]], "relaxed_in": "r²SCAN+rVV10", "starting_structure": "a calculated one, made by putting other elements into a structure from the Materials Project or the Crystallography Open Database and relaxing it with the learned potential PET-OMat"}, "ground_state": {"method": "r²SCAN+rVV10", "program": "dft", "energy_above_hull_meV_per_atom": 77, "band_gap_eV": 4.01, "magnetic_order": "none"}, "notes_on_the_results": {"on_the_method": {"known_error": "In our tests on ten ionic halides to which it gave 4 to 6 eV, HSE06 was 1.1 to 2.6 eV narrower than the measured band gap."}}, "run_times": {"this_property": ["HSE06 single point with band energies, 2 runs (12 atoms): 8 s (12 k-points, bands at 9 k-points) and 13 s (16 k-points, bands at 7 k-points) on 16 vCPUs.", "r²SCAN+SOC single point with band energies (12 atoms, 16 k-points, with a search for the band edges over many further k-points): 6 s on 16 vCPUs (AMD EPYC).", "HSE06+SOC single point with band energies (12 atoms, 12 k-points, bands at 3 k-points): 75 s on 16 vCPUs (AMD EPYC).", "r²SCAN single point, 2 runs (12 atoms): 12 s (36 k-points) and 22 s (96 k-points) on 4 vCPUs (AMD EPYC).", "r²SCAN single point with band energies, 2 runs (12 atoms, 36 k-points): 4 s (bands at 36 k-points) and 11 s (bands at 97 k-points) on 16 vCPUs (AMD EPYC).", "Together these used 33 vCPU-minutes."]}}